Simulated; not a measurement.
{"series": "Responses to fields and strains: Fluorite oxides with 2 Si on cation sites, in a cell of 32 formula units, as a (001) film at -1% strain", "what_changes": "the host", "about": "These values are gathered from the members' own records, and the series may have further members that aren't given here. A pair of members is compared in the methods that have both. The methods disagree on it if two put it in opposite orders, each by more than any stated margin, and it's otherwise too close to tell if one is within that margin. Signs are counted likewise. A percentage is null where the mean size is within the margin. Agreement between methods doesn't show that they're right.", "quantities": [{"quantity": "the polar phase's static permittivity normal to the film", "methods_and_checks": ["DFT, for one domain at 0 K, from structures that the learned potential PET-MAD proposed. Each functional has its own relaxations. Against measurements, the static permittivity of stress-free cells in r²SCAN+rVV10 had errors of −31 to +145% (8 values) in HfO2 and its alloys and −11 to +27% (6 values) in ZrO2 and its alloys."], "members": [{"member": "Hf0.5Zr0.5O2", "note": "No value in r²SCAN+rVV10. It distorted past our own limits for counting it as that phase, or changed its variant."}, {"member": "HfO2", "r²SCAN+rVV10": 25.7, "r²SCAN": 26.6, "PBEsol": 26.9, "LDA": 25.9}, {"member": "ZrO2", "r²SCAN+rVV10": 31.4, "PBEsol": 31.7, "LDA": 31.1}], "agreement": {"margin": 0.3, "all methods": {"on_each_member's_sign": {"agree": 2, "disagree": 0}, "on_each_pair's_order": {"agree": 1, "disagree": 0}}, "PBEsol against r²SCAN+rVV10": {"on_each_member's_sign": {"agree": 2, "disagree": 0}, "on_each_pair's_order": {"agree": 1, "disagree": 0}, "mean_difference": 0.75, "mean_absolute_difference_as_percent_of_the_mean_size": 2.6, "mean_absolute_difference_in_changes_between_members_as_percent_of_their_mean_size": 15.8}, "LDA against r²SCAN+rVV10": {"on_each_member's_sign": {"agree": 2, "disagree": 0}, "on_each_pair's_order": {"agree": 1, "disagree": 0}, "mean_difference": -0.05, "mean_absolute_difference_as_percent_of_the_mean_size": 0.9, "mean_absolute_difference_in_changes_between_members_as_percent_of_their_mean_size": 8.8}}}, {"quantity": "the polar phase's e33, in C/m²", "methods_and_checks": ["DFT, for one domain at 0 K, from structures that the learned potential PET-MAD proposed. Each functional has its own relaxations. Signs are for an axis along the polarisation, as counted from the fluorite structure. This quantity wasn't checked against measurements in HfO2 or ZrO2."], "members": [{"member": "Hf0.5Zr0.5O2", "note": "No value in r²SCAN+rVV10. It distorted past our own limits for counting it as that phase, or changed its variant."}, {"member": "HfO2", "r²SCAN+rVV10": -1.61, "r²SCAN": -1.68, "PBEsol": -1.54, "LDA": -1.61}, {"member": "ZrO2", "r²SCAN+rVV10": -1.37, "PBEsol": -1.28, "LDA": -1.41}], "agreement": {"margin": 0.015, "all methods": {"on_each_member's_sign": {"agree": 2, "disagree": 0}, "on_each_pair's_order": {"agree": 1, "disagree": 0}}, "PBEsol against r²SCAN+rVV10": {"on_each_member's_sign": {"agree": 2, "disagree": 0}, "on_each_pair's_order": {"agree": 1, "disagree": 0}, "mean_difference": 0.08, "mean_absolute_difference_as_percent_of_the_mean_size": 5.4, "mean_absolute_difference_in_changes_between_members_as_percent_of_their_mean_size": 8.3}, "LDA against r²SCAN+rVV10": {"on_each_member's_sign": {"agree": 2, "disagree": 0}, "on_each_pair's_order": {"agree": 1, "disagree": 0}, "mean_difference": -0.02, "mean_absolute_difference_as_percent_of_the_mean_size": 1.3, "mean_absolute_difference_in_changes_between_members_as_percent_of_their_mean_size": 16.7}}}, {"quantity": "the polar phase's d33 with its plane clamped, in pm/V", "methods_and_checks": ["DFT, for one domain at 0 K, from structures that the learned potential PET-MAD proposed. Each functional has its own relaxations. Signs are for an axis along the polarisation, as counted from the fluorite structure. This quantity wasn't checked against measurements in HfO2 or ZrO2."], "members": [{"member": "Hf0.5Zr0.5O2", "note": "No value in r²SCAN+rVV10. It distorted past our own limits for counting it as that phase, or changed its variant."}, {"member": "HfO2", "r²SCAN+rVV10": -3.9, "r²SCAN": -4.16, "PBEsol": -3.88, "LDA": -3.86}, {"member": "ZrO2", "r²SCAN+rVV10": -3.68, "PBEsol": -3.62, "LDA": -3.69}], "agreement": {"margin": 0.05, "all methods": {"on_each_member's_sign": {"agree": 2, "disagree": 0}, "on_each_pair's_order": {"agree": 1, "disagree": 0}}, "PBEsol against r²SCAN+rVV10": {"on_each_member's_sign": {"agree": 2, "disagree": 0}, "on_each_pair's_order": {"agree": 1, "disagree": 0}, "mean_difference": 0.04, "mean_absolute_difference_as_percent_of_the_mean_size": 1.1, "mean_absolute_difference_in_changes_between_members_as_percent_of_their_mean_size": 18.2}, "LDA against r²SCAN+rVV10": {"on_each_member's_sign": {"agree": 2, "disagree": 0}, "on_each_pair's_order": {"agree": 1, "disagree": 0}, "mean_difference": 0.015, "mean_absolute_difference_as_percent_of_the_mean_size": 0.7, "mean_absolute_difference_in_changes_between_members_as_percent_of_their_mean_size": 22.7}}}, {"quantity": "the tetragonal phase's static permittivity normal to the film, with its fourfold axis in the film's plane", "methods_and_checks": ["DFT, for one domain at 0 K, from structures that the learned potential PET-MAD proposed. Each functional has its own relaxations. Against measurements, the static permittivity of stress-free cells in r²SCAN+rVV10 had errors of −31 to +145% (8 values) in HfO2 and its alloys and −11 to +27% (6 values) in ZrO2 and its alloys."], "members": [{"member": "Hf0.5Zr0.5O2", "note": "In every method the tetragonal cell has distorted with the cell's own period, and only 47 to 53% of the Hf and Zr that could have eight bonds keep them. That can halve its permittivity.", "r²SCAN+rVV10": 33.6, "r²SCAN": 34.9, "PBEsol": 35.3, "LDA": 45.4}, {"member": "HfO2", "note": "In every method the tetragonal cell has distorted with the cell's own period, and only 43 to 53% of the Hf and Zr that could have eight bonds keep them. That can halve its permittivity.", "r²SCAN+rVV10": 32.9, "r²SCAN": 33.0, "PBEsol": 34.9, "LDA": 33.4}, {"member": "ZrO2", "note": "In r²SCAN+rVV10, r²SCAN and PBEsol the tetragonal cell has distorted with the cell's own period, and only 53% of the Hf and Zr that could have eight bonds keep them. That can halve its permittivity. The other methods are in a less distorted form.", "r²SCAN+rVV10": 39.7, "r²SCAN": 42.8, "PBEsol": 41.7, "LDA": 38.8}], "agreement": {"margin": 0.4, "all methods": {"on_each_member's_sign": {"agree": 3, "disagree": 0}, "on_each_pair's_order": {"agree": 1, "disagree": 1, "too_close_to_tell": 1}}, "r²SCAN against r²SCAN+rVV10": {"on_each_member's_sign": {"agree": 3, "disagree": 0}, "on_each_pair's_order": {"agree": 3, "disagree": 0}, "mean_difference": 1.5, "mean_absolute_difference_as_percent_of_the_mean_size": 4.2, "mean_absolute_difference_in_changes_between_members_as_percent_of_their_mean_size": 44.1}, "PBEsol against r²SCAN+rVV10": {"on_each_member's_sign": {"agree": 3, "disagree": 0}, "on_each_pair's_order": {"agree": 2, "disagree": 0, "too_close_to_tell": 1}, "mean_difference": 1.9, "mean_absolute_difference_as_percent_of_the_mean_size": 5.4, "mean_absolute_difference_in_changes_between_members_as_percent_of_their_mean_size": 4.4}, "LDA against r²SCAN+rVV10": {"on_each_member's_sign": {"agree": 3, "disagree": 0}, "on_each_pair's_order": {"agree": 2, "disagree": 1}, "mean_difference": 3.8, "mean_absolute_difference_as_percent_of_the_mean_size": 12.4, "mean_absolute_difference_in_changes_between_members_as_percent_of_their_mean_size": 186.8}}}, {"quantity": "the monoclinic phase's static permittivity normal to the film, with its long axis (when stress-free) along the film's normal and its twofold axis in the film's plane", "methods_and_checks": ["DFT, for one domain at 0 K, from structures that the learned potential PET-MAD proposed. Each functional has its own relaxations. Against measurements, the static permittivity of stress-free cells in r²SCAN+rVV10 had errors of −31 to +145% (8 values) in HfO2 and its alloys and −11 to +27% (6 values) in ZrO2 and its alloys."], "members": [{"member": "Hf0.5Zr0.5O2", "note": "In every method the monoclinic cell lies 26 to 29% of the way from the pure phase to the tetragonal phase, so its permittivity can be far from an undistorted one's.", "r²SCAN+rVV10": 16.7, "r²SCAN": 17.0, "PBEsol": 17.7, "LDA": 16.6}, {"member": "HfO2", "note": "In r²SCAN+rVV10, r²SCAN and LDA the monoclinic cell lies 25 to 27% of the way from the pure phase to the tetragonal phase, so its permittivity can be far from an undistorted one's.", "r²SCAN+rVV10": 16.3, "r²SCAN": 16.4, "PBEsol": 16.8, "LDA": 15.8}, {"member": "ZrO2", "note": "In every method the monoclinic cell lies 26 to 29% of the way from the pure phase to the tetragonal phase, so its permittivity can be far from an undistorted one's.", "r²SCAN+rVV10": 17.1, "r²SCAN": 17.5, "PBEsol": 17.8, "LDA": 17.0}], "agreement": {"margin": 0.2, "all methods": {"on_each_member's_sign": {"agree": 3, "disagree": 0}, "on_each_pair's_order": {"agree": 2, "disagree": 0, "too_close_to_tell": 1}}, "r²SCAN against r²SCAN+rVV10": {"on_each_member's_sign": {"agree": 3, "disagree": 0}, "on_each_pair's_order": {"agree": 3, "disagree": 0}, "mean_difference": 0.267, "mean_absolute_difference_as_percent_of_the_mean_size": 1.6, "mean_absolute_difference_in_changes_between_members_as_percent_of_their_mean_size": 37.5}, "PBEsol against r²SCAN+rVV10": {"on_each_member's_sign": {"agree": 3, "disagree": 0}, "on_each_pair's_order": {"agree": 2, "disagree": 0, "too_close_to_tell": 1}, "mean_difference": 0.733, "mean_absolute_difference_as_percent_of_the_mean_size": 4.4, "mean_absolute_difference_in_changes_between_members_as_percent_of_their_mean_size": 62.5}, "LDA against r²SCAN+rVV10": {"on_each_member's_sign": {"agree": 3, "disagree": 0}, "on_each_pair's_order": {"agree": 3, "disagree": 0}, "mean_difference": -0.233, "mean_absolute_difference_as_percent_of_the_mean_size": 1.4, "mean_absolute_difference_in_changes_between_members_as_percent_of_their_mean_size": 50.0}}}]}